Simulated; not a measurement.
{"material": "amorphous Hf₀.₉Si₀.₁O₁.₄₅N₀.₃₆ on Si", "family": "amorphous insulators on silicon, germanium and other cubic channels", "design": {"channel": "Si", "host": "Hf", "guest": "Si", "share": 0.1, "nitrogen": 0.2}, "what": "one cell of amorphous Hf₀.₉Si₀.₁O₁.₄₅N₀.₃₆", "formula": "Hf34N14O55Si4", "method": "Quenched from the melt with the learned potential PET-MAD, which also gave the vibrations, and relaxed with its cell in r²SCAN (our DFT code). The gap with vibrations is from one snapshot, so its difference from the gap at rest is noisy. A gap is at Γ. It passes over one filled level for every 20 anions, and up to as many empty ones that are spread over fewer than ten atoms. The optical permittivity is from r²SCAN in VASP.", "check_against_measurements": {"summary": "This method failed its check, against internal photoemission from one group on 12 channels and photoemission from seven groups on silicon. Between channels, a change in the insulator's conduction edge over the channel's valence edge was 0.68 eV off (root mean square), where 0.5 was allowed and predicting no change gives 0.70. A change of insulator was 0.69 eV off for electrons, against 0.64, and 0.87 for holes, against 0.92. Without silica, both were about twice as far off as predicting no change. Against internal photoemission, the conduction edges of insulators other than silica lay 0.5 eV too low on silicon, on average, and 0.5 eV too high on germanium. Barriers for holes were 0.7 eV too high on average, and Al₂O₃'s and HfO₂'s on silicon 0.9 to 2.3 eV too high. Nine of the alloy channels weren't compared, SiGe among them. The channel's gap, which the barrier for electrons subtracts, is unchecked, as are the density, the permittivity and the bonds.", "properties": {}}, "caveats": ["By our own rule, a cell is partly crystallised if its cations' strongest Bragg peak is over half a perfect crystal's. Glassy ones have 0.15 to 0.4 of it, and some lie between.", "The hybrid's gaps of these glasses can miss those of real films by about 2 eV either way. Silica's is 9.9 eV against a measured 8.9 (Afanas'ev and Stesmans, 2000)."], "quench_ps": 14.1, "partly_crystallised": false, "density_g_cm3": 8.527, "optical_permittivity_zz": 4.42, "gap_ev": {"r2scan": 3.931, "hse06": 4.846, "dielectric_dependent_pbe0": 5.399, "dielectric_dependent_pbe0_with_vibrations": 5.08}, "cations": {"Hf": {"anions_around": 6.294, "median_bond_angstrom": 2.13}, "Si": {"anions_around": 4.0, "median_bond_angstrom": 1.676}}, "largest_force_left_ev_angstrom": 0.04, "structure_from_learned_potential": {"lattice_angstrom": [[11.276, 0.0, 0.0], [0.0, 11.276, 0.0], [0.0, 0.0, 11.276]], "sites_fractional": [["Hf", 0.9234, 0.0428, 0.5015], ["Hf", 0.2405, 0.591, 0.4694], ["Hf", 0.7341, 0.57, 0.2559], ["O", 0.6789, 0.9493, 0.9511], ["Hf", 0.5133, 0.6659, 0.8294], ["O", 0.2215, 0.4166, 0.8222], ["Hf", 0.9827, 0.493, 0.6577], ["Si", 0.1099, 0.1086, 0.269], ["O", 0.9496, 0.598, 0.2798], ["N", 0.1161, 0.7405, 0.434], ["O", 0.0235, 0.0736, 0.1617], ["Hf", 0.745, 0.2598, 0.2498], ["O", 0.2147, 0.0051, 0.2644], ["O", 0.4036, 0.1839, 0.392], ["O", 0.5063, 0.3059, 0.1679], ["O", 0.9982, 0.3328, 0.7432], ["O", 0.6721, 0.8243, 0.5698], ["N", 0.8812, 0.6139, 0.555], ["Hf", 0.8028, 0.4517, 0.9576], ["Hf", 0.2096, 0.6027, 0.7784], ["Hf", 0.2222, 0.789, 0.0027], ["Hf", 0.7178, 0.7847, 0.0248], ["O", 0.3497, 0.2137, 0.7696], ["O", 0.7924, 0.6416, 0.1083], ["Si", 0.6415, 0.7073, 0.4848], ["N", 0.0895, 0.7913, 0.1488], ["O", 0.8142, 0.8997, 0.147], ["Hf", 0.1653, 0.2699, 0.7235], ["Hf", 0.3077, 0.0144, 0.7921], ["O", 0.334, 0.6969, 0.8702], ["O", 0.0431, 0.6572, 0.7393], ["Si", 0.778, 0.5039, 0.526], ["N", 0.5568, 0.5746, 0.2215], ["N", 0.5267, 0.2591, 0.9343], ["O", 0.5733, 0.0292, 0.618], ["O", 0.3165, 0.9336, 0.9521], ["Hf", 0.2073, 0.8121, 0.287], ["O", 0.8131, 0.288, 0.8922], ["Hf", 0.4735, 0.7232, 0.2639], ["Hf", 0.3942, 0.3815, 0.8647], ["O", 0.507, 0.801, 0.7142], ["O", 0.3722, 0.4512, 0.4785], ["O", 0.534, 0.7567, 0.9844], ["N", 0.4624, 0.0742, 0.1246], ["Hf", 0.5425, 0.46, 0.0873], ["Hf", 0.3985, 0.0413, 0.2944], ["O", 0.9853, 0.3885, 0.5082], ["O", 0.2734, 0.6966, 0.6194], ["N", 0.6419, 0.5641, 0.5399], ["O", 0.305, 0.6606, 0.3108], ["Hf", 0.7161, 0.9138, 0.3011], ["O", 0.859, 0.5363, 0.8097], ["O", 0.783, 0.154, 0.5463], ["O", 0.9159, 0.2889, 0.2619], ["O", 0.6344, 0.5274, 0.943], ["O", 0.8551, 0.8909, 0.7388], ["O", 0.1596, 0.5027, 0.6199], ["N", 0.4924, 0.0085, 0.8381], ["O", 0.5546, 0.2696, 0.6112], ["O", 0.3908, 0.4825, 0.0035], ["Hf", 0.2717, 0.3058, 0.4116], ["O", 0.6806, 0.1699, 0.0995], ["O", 0.7265, 0.4112, 0.1369], ["Hf", 0.8755, 0.717, 0.7938], ["Hf", 0.9885, 0.4224, 0.3437], ["Hf", 0.837, 0.2398, 0.702], ["N", 0.7167, 0.1142, 0.7773], ["O", 0.1799, 0.2343, 0.2747], ["O", 0.2056, 0.2483, 0.5567], ["O", 0.9623, 0.1169, 0.6719], ["O", 0.1306, 0.6403, 0.9566], ["O", 0.6335, 0.2906, 0.3788], ["Hf", 0.4796, 0.8888, 0.5344], ["Hf", 0.1996, 0.8552, 0.5715], ["Hf", 0.6592, 0.9166, 0.7475], ["Si", 0.531, 0.199, 0.0757], ["O", 0.1672, 0.457, 0.3665], ["N", 0.4999, 0.7313, 0.4417], ["O", 0.0376, 0.9295, 0.5881], ["O", 0.1505, 0.1107, 0.8032], ["N", 0.4573, 0.5004, 0.7437], ["N", 0.7351, 0.7214, 0.3621], ["O", 0.337, 0.9712, 0.6207], ["O", 0.041, 0.1015, 0.3953], ["O", 0.3213, 0.8922, 0.4189], ["Hf", 0.6178, 0.1431, 0.4707], ["Hf", 0.7674, 0.1167, 0.9463], ["Hf", 0.9296, 0.7218, 0.4176], ["Hf", 0.9791, 0.9294, 0.0712], ["N", 0.9015, 0.7661, 0.9618], ["O", 0.9225, 0.0417, 0.9312], ["O", 0.7894, 0.3987, 0.6253], ["O", 0.7533, 0.0911, 0.3315], ["N", 0.5505, 0.9834, 0.383], ["O", 0.1811, 0.8824, 0.7494], ["Hf", 0.9859, 0.6449, 0.0753], ["Hf", 0.5137, 0.4414, 0.5849], ["O", 0.6956, 0.7413, 0.8294], ["O", 0.3472, 0.8196, 0.1526], ["Hf", 0.5392, 0.1648, 0.7684], ["O", 0.0969, 0.9044, 0.9414], ["Hf", 0.4847, 0.9335, 0.0087], ["Hf", 0.0221, 0.9756, 0.778], ["O", 0.7981, 0.4574, 0.3867], ["O", 0.9535, 0.4774, 0.0417], ["O", 0.8762, 0.8965, 0.4074], ["O", 0.5979, 0.8413, 0.1769]]}, "structure_after_r2scan": {"lattice_angstrom": [[11.578, 0.162, 0.272], [0.162, 11.098, 0.028], [0.272, 0.028, 11.007]], "sites_fractional": [["Hf", 0.9121, 0.9891, 0.5536], ["Hf", 0.2352, 0.5932, 0.4574], ["Hf", 0.7539, 0.5615, 0.2324], ["O", 0.6772, 0.9564, 0.949], ["Hf", 0.5209, 0.6587, 0.8268], ["O", 0.2228, 0.4323, 0.8376], ["Hf", 0.9887, 0.4934, 0.6468], ["Si", 0.096, 0.0834, 0.3262], ["O", 0.9519, 0.5793, 0.2511], ["N", 0.1145, 0.7433, 0.4335], ["O", 0.9961, 0.047, 0.2378], ["Hf", 0.7299, 0.2624, 0.2503], ["O", 0.2113, 0.0142, 0.2628], ["O", 0.3554, 0.2068, 0.3698], ["O", 0.5301, 0.3111, 0.1849], ["O", 0.9989, 0.336, 0.7446], ["O", 0.6625, 0.8379, 0.5143], ["N", 0.8882, 0.6089, 0.5345], ["Hf", 0.8162, 0.4623, 0.9401], ["Hf", 0.2156, 0.6099, 0.7695], ["Hf", 0.2291, 0.8002, 0.9946], ["Hf", 0.7217, 0.7901, 0.014], ["O", 0.3492, 0.2227, 0.7896], ["O", 0.8049, 0.6337, 0.0694], ["Si", 0.6419, 0.7016, 0.457], ["N", 0.0825, 0.7827, 0.1581], ["O", 0.809, 0.8863, 0.1521], ["Hf", 0.1644, 0.2809, 0.7519], ["Hf", 0.3151, 0.0291, 0.7945], ["O", 0.3419, 0.7004, 0.861], ["O", 0.051, 0.6488, 0.7271], ["Si", 0.7813, 0.5038, 0.5175], ["N", 0.5798, 0.5766, 0.2051], ["N", 0.5241, 0.2767, 0.9465], ["O", 0.5697, 0.0281, 0.6217], ["O", 0.3221, 0.9448, 0.9531], ["Hf", 0.2068, 0.8162, 0.2845], ["O", 0.8178, 0.29, 0.8865], ["Hf", 0.4736, 0.7159, 0.2411], ["Hf", 0.3911, 0.3945, 0.8687], ["O", 0.5226, 0.7951, 0.7035], ["O", 0.3653, 0.4488, 0.4754], ["O", 0.5405, 0.7582, 0.982], ["N", 0.4544, 0.0836, 0.1281], ["Hf", 0.557, 0.4568, 0.0725], ["Hf", 0.3863, 0.0519, 0.3006], ["O", 0.9942, 0.3705, 0.5021], ["O", 0.2713, 0.7037, 0.6079], ["N", 0.645, 0.5647, 0.5301], ["O", 0.3076, 0.6614, 0.3012], ["Hf", 0.7007, 0.908, 0.3126], ["O", 0.8629, 0.5557, 0.7894], ["O", 0.7984, 0.1349, 0.5467], ["O", 0.8972, 0.28, 0.2434], ["O", 0.6413, 0.5275, 0.9211], ["O", 0.8139, 0.9003, 0.6871], ["O", 0.1677, 0.4873, 0.6121], ["N", 0.4932, 0.0176, 0.8431], ["O", 0.5452, 0.2674, 0.6136], ["O", 0.4077, 0.5055, 0.0035], ["Hf", 0.2364, 0.3152, 0.441], ["O", 0.6741, 0.1627, 0.0998], ["O", 0.7358, 0.4065, 0.1151], ["Hf", 0.8877, 0.7388, 0.7626], ["Hf", 0.9903, 0.3945, 0.3302], ["Hf", 0.8453, 0.2377, 0.6972], ["N", 0.7124, 0.1271, 0.7778], ["O", 0.1141, 0.229, 0.3347], ["O", 0.2073, 0.229, 0.5907], ["O", 0.9624, 0.1004, 0.7006], ["O", 0.1385, 0.6561, 0.9416], ["O", 0.6311, 0.3013, 0.4006], ["Hf", 0.4763, 0.8883, 0.5271], ["Hf", 0.1916, 0.8649, 0.577], ["Hf", 0.6464, 0.9208, 0.7515], ["Si", 0.5311, 0.2035, 0.0853], ["O", 0.159, 0.4644, 0.3571], ["N", 0.5045, 0.7321, 0.4165], ["O", 0.0205, 0.875, 0.6549], ["O", 0.1528, 0.1174, 0.8272], ["N", 0.4584, 0.4981, 0.7326], ["N", 0.748, 0.7101, 0.3401], ["O", 0.3342, 0.9703, 0.6226], ["O", 0.0765, 0.0202, 0.4625], ["O", 0.318, 0.8931, 0.416], ["Hf", 0.6294, 0.14, 0.4825], ["Hf", 0.7677, 0.1221, 0.9479], ["Hf", 0.9374, 0.7133, 0.3884], ["Hf", 0.9739, 0.9342, 0.1057], ["N", 0.9179, 0.7923, 0.9335], ["O", 0.9214, 0.0479, 0.9611], ["O", 0.7945, 0.3975, 0.6197], ["O", 0.7344, 0.0906, 0.3253], ["N", 0.535, 0.0062, 0.3893], ["O", 0.1926, 0.8863, 0.7721], ["Hf", 0.993, 0.6481, 0.0518], ["Hf", 0.5133, 0.4379, 0.5619], ["O", 0.7078, 0.7475, 0.8256], ["O", 0.3447, 0.8211, 0.1395], ["Hf", 0.5424, 0.1778, 0.7785], ["O", 0.109, 0.9352, 0.9826], ["Hf", 0.4816, 0.9365, 0.0156], ["Hf", 0.0375, 0.9785, 0.8209], ["O", 0.8047, 0.4494, 0.3764], ["O", 0.9699, 0.4795, 0.0081], ["O", 0.8761, 0.8869, 0.4098], ["O", 0.5907, 0.8522, 0.1766]]}, "run_times": ["r²SCAN and HSE06 on the channel's crystal in our DFT code (8 atoms): 26 s on 16 vCPUs (Intel Xeon).", "melt, quench and vibrations of the glass with PET-MAD, 6 runs (107 atoms): 871 to 2,624 s each on 4 vCPUs (AMD EPYC, Intel Xeon).", "r²SCAN relaxation of the glass in our DFT code, 6 runs (107 atoms): 244 to 1,054 s each on 16 vCPUs (AMD EPYC, Intel Xeon).", "levels of the glass in our DFT code, once with HSE06 and twice with dielectric-dependent PBE0, 6 runs (107 atoms): 476 to 722 s each on 16 vCPUs (AMD EPYC, Intel Xeon).", "melt and quench of the insulator on the channel with PET-MAD, 10 runs (218 atoms): 851 to 2,001 s each on 16 vCPUs (AMD EPYC, Intel Xeon).", "r²SCAN relaxation of the stack in our DFT code, 10 runs (218 atoms): 180 to 528 s each on 16 vCPUs (AMD EPYC, Intel Xeon)."]}